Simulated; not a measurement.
{"formula": "CsNa2Cu3As2", "space_group": "R-3m", "property": "spin–orbit splittings at the band edges", "method": {"name": "r²SCAN with spin–orbit coupling", "program": "dft", "known_error": "In our tests on 11 semiconductors with no atom heavier than tellurium, r²SCAN's split-off energies were typically 5% under the measured ones (in Carrier and Wei, arXiv:cond-mat/0403409), while its gaps are usually too narrow, and its spin splittings have had only one test against measurement (Sakano et al., arXiv:1205.3005)."}, "notes": ["The bands, and so the gap, were made self-consistent with spin–orbit coupling, with no atom moved.", "The crystal has an inversion, which with time reversal keeps every level twofold, so no band's spins are split.", "Coordinates of k are in the reciprocal axes of the conventional cell."], "values": {"r²SCAN_gap_without_the_coupling_eV": 0.56, "r²SCAN_gap_with_the_coupling_eV": 0.5, "valence_top_at": "zone-boundary point k = (0, 0, 1.5)", "conduction_bottom_at": "zone-boundary point k = (0, 0, 1.5)", "valence_spin_splitting_meV": 0, "valence_spin_splitting_coefficient_α_eV_Å": 0, "conduction_spin_splitting_meV": 0, "conduction_spin_splitting_coefficient_α_eV_Å": 0}, "structure": {"cell": {"a": 5.262, "c": 24.19}, "sites": [["Cs", "3a", 0, 0, 0], ["Na", "6c", 0, 0, 0.4324], ["Cu", "9d", 0.5, 0, 0.5], ["As", "6c", 0, 0, 0.2412]], "relaxed_in": "r²SCAN", "starting_structure": "a calculated one, made by putting other elements into a structure from the Materials Project or the Crystallography Open Database and relaxing it with the learned potential PET-OMat"}, "ground_state": {"method": "r²SCAN", "program": "dft", "energy_above_hull_meV_per_atom": 0, "magnetic_order": "none"}, "notes_on_the_results": {"notes": ["Without the coupling, neither edge is a threefold level that lies clear of the other bands, so no split-off energy is given.", "The remaining notes are on the crystal's structure and ground state.", "At its size, the gap in r²SCAN is typically 20 to 40% too narrow, by our tests, and can be under half the real one."]}, "run_times": {"this_property": ["r²SCAN+SOC single point with band energies (8 atoms, 108 k-points, with a search for the band edges over many further k-points): 5 s on 16 vCPUs (AMD EPYC)."]}}